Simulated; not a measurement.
{"film": "amorphous In–Ga–Zn oxide (In:Ga:Zn = 4:2:3)", "defect": "one H in an oxygen vacancy", "series": "Single H atoms in oxygen vacancies in amorphous In–Ga–Zn oxide (In:Ga:Zn = 4:2:3), from site to site", "method": "Plane-wave PAW DFT in our DFT code, at the one k-point (¼, ¼, ¼) and at the film's own fixed lattice. r²SCAN found the structures, with the middle of a smooth cutoff at 330 eV in the searches and then at 540 eV. HSE06, DD-PBE0 and HISS are single points at those structures, at 510 eV. DD-PBE0 has 1/ε∞ = 0.267 of exact exchange, by the film's calculated ε∞, and HISS is a double range-separated hybrid. An even number of electrons was relaxed without spin, and then tested for a lower magnetic state in r²SCAN, but in the hybrids only at saddles with a narrow gap. \"HSE06, relaxed\" is no single point, but has each structure converged again in HSE06. At each charge DFT relaxed starting structures about the site, and for a full shell that stayed there a learned potential proposed more. The lowest form at the site was taken, which needn't be the lowest in the cell. Where hops were searched, it then settled, step by step, into any lower minimum that it reaches with its electrons kept, either over less than 0.2 eV or, if that minimum is no hop away, by a way no higher than its lowest hop. Values are for the settled form unless they say otherwise. Only forms with the H on metal were searched, and a hydroxyl beside trapped electrons may lie lower. Further electrons count as the defect's if a metal within 4.2 Å of the H has a good share of them, so their trap may be a new bond beside it. Some starts at −1 moved metals or an O by 1 to 3 Å to make room for one, and how fast such a form arises is unknown. The learned potential followed up only the first round of those starts, and only where that gave a new or lower form. A formation energy has the Fermi level at the conduction edge, counts O from ½O₂ and H from ½H₂ at rest, and has Kumagai and Oba's correction for a charge's images. A level (q/q′) is the Fermi level at which those charges tie. Levels are counted from the same method's conduction edge in the perfect cell, with its atoms at rest, so a negative one is in the gap and a positive one in the band. That edge is at Γ, from a 2×2×2 mesh. Electrons that spread over more than a quarter of the atoms are the band's, and give no value. Atoms' shares and charges, lengths and harmonic wavenumbers are r²SCAN's. A free energy adds the ideal gas and three modes for each atom that comes or goes, and no other change in the film's vibrations or edges. To see whether the glass itself had relaxed, each full shell's form was undone, with any missing O put back in the best of up to 25 holes. A form one hop away wasn't, and may include such a gain. It's the end of one of the lowest few hops, and others may end lower. In, Ga and Zn count as bonded to O within 2.65, 2.35 and 2.5 Å, and to H within 2.45, 2.2 and 2.25. A bond to O is broken or made if it passes that by 0.15 Å on both sides. Coordinates are in Å from the O, the vacant site, the H or the middle of two H.", "film's_making": "The film is modelled by 6 cubic, periodic and stoichiometric cells of 168 atoms, with no surface and no hydrogen of their own. A learned potential cooled each from a melt, at 10 K/ps from 1,900 to 700 K, at no pressure. 2 more of this film's cells were dropped for beginning to crystallise. r²SCAN relaxed the cells to zero pressure, though a cube keeps a shear stress of about 1 GPa, and aged them: it put a vacancy (neutral, and +2) or a proton at each O, or a hydride beside each metal atom, relaxed, undid that and relaxed again, and kept any form that was over 0.04 eV lower with no O–O or metal–metal bond. A wider search can still find lower ones. A sputtered or ALD film isn't made so, and its structure may differ.", "known_errors": "At 34 sites r²SCAN's search was repeated with twice the effort and another seed. Of their 60 forms, 49 kept their energy within 0.05 eV. Seven came out lower, by up to 0.4 eV (about 30% of r²SCAN's gap), and four higher, by up to 0.75. Forms in five compositions were relaxed again in cells eight times as large, in r²SCAN at the lower cutoff and with no new search. Some bare vacancies then gave their electrons to the band, and fell by 0.4 to 1.5 eV (30% of r²SCAN's gap or more), so the small cell can hold forms that a film wouldn't. They were all three neutral ones whose filled level lay within 0.3 eV of the conduction edge, three of 13 from there to 0.7, and seven of nine at +1 within 0.6, but none of 13 deeper forms. With electrons kept at the defect, 39 levels moved by 0.05 eV (root mean square; 4% of that gap), and 81 formation energies by 0.06, but 20 others, in which more than five atoms move over 0.5 Å, by 0.18 (15%). At the same structures, 16 r²SCAN levels differed in VASP by 0.04 eV, and 40 formation energies by 0.07 (root mean squares; 3 and 5% of the gap). From each method's conduction edge, 29 levels lay on average 0.57 eV higher in r²SCAN than in the RPA with G₀W₀'s edge, and 0.40 higher in HSE06 (19 and 14% of G₀W₀'s gap). DD-PBE0's and HISS's differed from the RPA's by 2 and 5% of it (root mean squares), though their gaps are 17% wider. Those tests were made before starts that rearrange the film were added at −1. With about twice the starts, that form's energy then stayed within 0.05 eV at 11 of 16 sites, fell at two, by up to 0.7 eV (about half of r²SCAN's gap), and rose at three, by up to 0.5. In cells eight times as large, 20 forms with two electrons trapped beside one H were relaxed again too. Five of the nine whose filled level lay over r²SCAN's conduction edge or within 0.3 eV of it gave them to the band, but none of 11 deeper ones. With their electrons kept, their levels moved by 0.05 eV (root mean square; 3% of r²SCAN's gap). ", "lab_check": "We found no measured thermodynamic level or formation energy of this defect in an amorphous film, so those and their trends with composition are unchecked. In crystalline ZnO, r²SCAN makes H on an O site a shallow donor, as is observed. Five of hydrogen's harmonic wavenumbers in crystalline ZnO and In₂O₃ were 5.3% from measured ones in r²SCAN (root mean square, with the stretches' anharmonicity taken out), which just misses our bar of 5%. This defect's two were 8% low and 5% high. HSE06's gap of amorphous InGaZnO₄ is 21% under measured ones, and DD-PBE0's and HISS's are 8 to 9% over.", "cell": {"atoms": "In32 Ga16 Zn24 O96", "side_Å": 12.83, "film's_density_g/cm³": 6.04}, "site": "cell 1, site 120 (InGaZn), an O that was chosen at random, apart from its cell's others", "that_O_in_the_perfect_film": {"its_metals_(and_how_many_O_each_has)": "Ga at 1.80 Å (4 O), Zn at 1.89 Å (4 O), In at 2.14 Å (5 O)", "Bader_charge_e": -1.31, "electron's_potential_energy_over_the_mean_at_O_eV": -0.11, "atoms_within_3.5_Å_xyz": "O 0.00 0.00 0.00; Ga -0.43 -1.73 -0.26; Zn -0.70 0.85 1.54; In -0.14 1.35 -1.65; O 1.44 2.29 -0.72; O 0.85 -2.51 -1.27; O 0.05 -0.23 2.96; O -0.67 -0.20 -2.90; O -0.43 -2.59 1.46; O -1.94 2.20 -0.95; In 2.88 1.13 0.23; O 2.79 -0.09 -1.50; O -2.78 0.34 1.50; O -2.02 -2.45 -0.85; Ga -3.20 1.13 -0.17; In 2.76 -2.02 -0.63; O -1.23 2.63 1.95"}, "cell's_gap_eV": {"r²SCAN": 1.17, "HSE06": 2.24, "DD-PBE0": 3.1, "HISS": 3.19, "HSE06, relaxed": 2.29}, "calculated_static_permittivity_in_the_correction": 13.1, "charges": [{"charge": "+1", "starting_structures": "28", "hydrogen_is": "H on metal", "hydrogen": [{"nearest_O_Å": 2.641, "its_metals": "Ga at 1.58 Å (3 O), In at 2.41 Å (5 O)", "Bader_charge_e": -0.41}], "from_the_chosen_site_Å": 0.5, "film's_change": {"furthest_move": "Ga by 0.95 Å", "move_over_0.5_Å": "3 Ga, 2 Zn, 6 O and 1 In", "bonds_broken": "2 In–O, 3 Ga–O and 2 Zn–O", "bonds_made": "2 In–O, 1 Ga–O and 3 Zn–O"}, "atoms_within_3.5_Å_xyz": "H 0.00 0.00 0.00; Ga -0.34 -1.06 -1.12; Zn 0.05 2.00 1.24; In 0.49 1.67 -1.67; O 0.69 0.67 2.46; O -0.41 0.11 -2.70; O -1.31 2.33 -0.68; O 1.07 -2.08 -1.63; O -1.75 -2.18 -0.92; O 2.58 0.61 -1.45; O 1.43 2.66 -0.04; O -0.31 -2.31 1.93; O -2.56 0.68 1.61; Ga -2.81 1.45 -0.07; In 2.85 -1.52 -0.72", "H's_wavenumbers_cm⁻¹": [1812, 734, 614], "formation_energy_eV": {"r²SCAN": 3.14, "HSE06": 3.2, "DD-PBE0": 3.58, "HISS": 3.78, "HSE06, relaxed": 3.22}, "of_which_the_images'_correction_in_r²SCAN_eV": 0.1, "a_lower_form_one_hop_away": {"hop": "from H on metal to a hydroxyl", "barrier_in_r²SCAN_eV": 0.71, "formation_energy_eV": {"r²SCAN": 2.84, "HSE06": 2.87, "DD-PBE0": 3.27, "HISS": 3.66, "HSE06, relaxed": 2.89}}, "to_add_for_a_free_energy_eV": {"note": "Those two gases can't be in equilibrium together. In H₂, water sets a far lower potential for O, which wasn't calculated."}}, {"charge": "0", "starting_structures": "7, of which 5 gave electrons to the conduction band", "hydrogen_is": "H on metal", "hydrogen": [{"nearest_O_Å": 2.604, "its_metals": "Ga at 1.69 Å (4 O), In at 1.91 Å (3 O)", "Bader_charge_e": -0.42}], "trapped_electrons": {"of_the_highest_filled_level": "In with 3 O has 20% (and gains 0.55 e), Zn with 3 O has 19% (and gains 0.26 e)", "closest_of_those_metals": "In–Zn at 2.66 Å, against 3.17 in the perfect film"}, "has_settled_at_another_O_site": {"its_metals_(and_how_many_O_each_has)": "Zn at 1.94 Å (4 O), In at 2.05 Å (5 O), In at 2.16 Å (5 O)", "Bader_charge_e": -1.28, "electron's_potential_energy_over_the_mean_at_O_eV": -0.01}, "from_the_chosen_site_Å": 1.31, "film's_change": {"furthest_move": "O by 4.24 Å", "move_over_0.5_Å": "5 O, 1 In and 2 Zn", "bonds_broken": "3 In–O and 6 Zn–O", "bonds_made": "3 In–O, 1 Ga–O and 3 Zn–O"}, "trapped_electrons'_Kohn–Sham_level_eV": {"r²SCAN": -0.47, "HSE06": -1.15, "DD-PBE0": -1.96, "HISS": -1.85, "HSE06, relaxed": -1.07}, "formation_energy_eV": {"r²SCAN": 4.92, "HSE06": 4.87, "DD-PBE0": 4.91, "HISS": 5.2, "HSE06, relaxed": 4.87}}, {"charge": "−1", "starting_structures": "72, of which 45 gave electrons to the conduction band, 1 trapped their charge elsewhere in the film and 1 went to another place or bonding", "hydrogen_is": "H on metal", "hydrogen": [{"nearest_O_Å": 2.516, "its_metals": "Ga at 1.57 Å (3 O), Zn at 2.13 Å (3 O)", "Bader_charge_e": -0.45}], "trapped_electrons": {"of_the_highest_filled_level": "In with 3 O has 25% (and gains 0.84 e), Zn with 3 O has 17% (and gains 0.35 e)", "closest_of_those_metals": "In–Zn at 2.52 Å, against 3.17 in the perfect film"}, "from_the_chosen_site_Å": 1.02, "film's_change": {"furthest_move": "O by 4.39 Å", "move_over_0.5_Å": "2 O, 1 Zn and 1 In", "bonds_broken": "3 In–O and 4 Zn–O", "bonds_made": "3 In–O and 3 Zn–O"}, "atoms_within_3.5_Å_xyz": "H 0.00 0.00 0.00; Ga 0.54 -1.46 0.17; Zn 0.76 1.10 1.66; In 0.81 1.40 -1.87; Ga -2.19 1.20 -0.05; O 2.15 -0.10 1.30; O -0.90 2.21 -0.84; O -2.08 0.32 1.58; O -0.98 -2.47 -0.52; O -2.62 -0.13 -1.30; O 1.81 -2.15 -0.95; O 0.51 -2.46 1.79; O 2.12 2.24 -0.38; O 0.13 0.00 3.34; O -0.20 2.62 2.12", "H's_wavenumbers_cm⁻¹": [1850, 836, 595], "trapped_electrons'_Kohn–Sham_level_eV": {"r²SCAN": -0.46, "HSE06": -1.12, "DD-PBE0": -1.92, "HISS": -1.71, "HSE06, relaxed": -1.1}, "formation_energy_eV": {"r²SCAN": 4.74, "HSE06": 4.4, "DD-PBE0": 4.06, "HISS": 4.32, "HSE06, relaxed": 4.36}, "of_which_the_images'_correction_in_r²SCAN_eV": 0.11, "to_add_for_a_free_energy_eV": {"for its H, against 0.05 bar of H₂": {"100 °C": 0.32}, "note": "Those two gases can't be in equilibrium together. In H₂, water sets a far lower potential for O, which wasn't calculated."}}], "level_(+1/−1)_from_the_conduction_edge_eV": {"r²SCAN": 0.8, "HSE06": 0.6, "DD-PBE0": 0.24, "HISS": 0.27, "HSE06, relaxed": 0.57}, "that_level_with_the_lower_forms_one_hop_away_eV": {"r²SCAN": 0.95, "HSE06": 0.77, "DD-PBE0": 0.39, "HISS": 0.33, "HSE06, relaxed": 0.73}, "stable_charge_at_the_conduction_edge,_before_any_hop": {"r²SCAN": "+1", "HSE06": "+1", "DD-PBE0": "+1", "HISS": "+1", "HSE06, relaxed": "+1"}, "those_methods_agree_on_it": true, "formation_energy_of_this_site's_vacancy_with_no_H,_before_any_settling_elsewhere,_by_charge_eV": {"+2": {"r²SCAN": 3.08, "HSE06": 3.57, "DD-PBE0": 4.36, "HISS": 4.93}, "0": {"r²SCAN": 3.57, "HSE06": 3.45, "DD-PBE0": 3.51, "HISS": 4.0, "HSE06, relaxed": 3.44}}, "energy_of_filling_it_from_H₂,_for_each_H,_with_electrons_at_the_conduction_edge_eV": {"from charge 0 to +1": {"r²SCAN": -0.44, "HSE06": -0.25, "DD-PBE0": 0.07, "HISS": -0.22, "HSE06, relaxed": -0.22}, "from charge +2 to +1": {"r²SCAN": 0.06, "HSE06": -0.36, "DD-PBE0": -0.78, "HISS": -1.15}}, "notes": ["At charge +1, the film doesn't go back once the defect is undone, but in r²SCAN stays 0.14 eV over where it began.", "At charge 0, in r²SCAN, the highest filled level lies over the conduction edge or within 0.6 eV of it, so in a larger cell the band may take its electrons.", "At charge 0, the program warns of unconfirmed_state in HSE06 and DD-PBE0."], "note_on_the_runs": "A run of rough relaxations has up to four, with the time of all and the steps of the longest.", "run_times": ["rough r²SCAN relaxations of a search, in our DFT code, 21 runs (168 atoms): 52 to 679 s each on 8 vCPUs (AMD EPYC).", "relaxations with a learned potential, and not DFT, 2 runs (168 atoms): 4 to 7 s each on one shared H100.", "rough r²SCAN relaxations of a search, in our DFT code, 30 runs (168 atoms): 117 to 2,196 s each on 4 vCPUs (AMD EPYC, Intel Xeon).", "r²SCAN relaxation and single point, in our DFT code, 5 runs (168 atoms): 173 to 739 s each on 8 vCPUs (AMD EPYC, Intel Xeon).", "single points in HSE06, DD-PBE0, HISS, with the search for lower states, in our DFT code, 2 runs (168 atoms): 37 to 43 s each on one H200.", "HSE06 relaxation and single point, in our DFT code, 2 runs (168 atoms): 26 to 34 s each on one H200.", "r²SCAN force constants by finite differences, in our DFT code, 3 runs (168 atoms): 203 to 476 s each on 8 vCPUs (AMD EPYC, Intel Xeon).", "single points in HSE06, DD-PBE0, HISS, with the search for lower states, in our DFT code, 2 runs (168 atoms): 49 to 176 s each on one H100.", "HSE06 relaxation and single point, in our DFT code, 2 runs (168 atoms): 31 to 104 s each on one H100.", "the molecule O₂ in each method, in our DFT code (2 atoms): 291 s on 8 vCPUs (AMD EPYC).", "the molecule H₂ in each method, in our DFT code (2 atoms): 179 s on 8 vCPUs (AMD EPYC).", "r²SCAN relaxation and single point, in our DFT code (168 atoms): 16 s on one H200.", "single points in r²SCAN, HSE06, DD-PBE0, HISS, with the search for lower states, in our DFT code (168 atoms): 123 s on one H200.", "single points in HSE06, with the search for lower states, in our DFT code (168 atoms): 40 s on one H200."]}